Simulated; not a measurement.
{"formula": "SnC5ONH4SCl", "space_group": "P-1", "property": "spin–orbit splittings at the band edges", "method": {"name": "r²SCAN with spin–orbit coupling", "program": "dft", "known_error": "In our tests on 11 semiconductors with no atom heavier than tellurium, r²SCAN's split-off energies were typically 5% under the measured ones (in Carrier and Wei, arXiv:cond-mat/0403409), while its gaps are usually too narrow, and its spin splittings have had only one test against measurement (Sakano et al., arXiv:1205.3005)."}, "notes": ["The bands, and so the gap, were made self-consistent with spin–orbit coupling, with no atom moved.", "The crystal has an inversion, which with time reversal keeps every level twofold, so no band's spins are split.", "Coordinates of k are in the reciprocal axes of the conventional cell.", "The remaining notes are on the crystal's structure and ground state.", "In a crystal of molecules, the gap in r²SCAN+rVV10 was typically 35 to 45% narrower than by G₀W₀ in our tests."], "values": {"r²SCAN_gap_without_the_coupling_eV": 2.7, "r²SCAN_gap_with_the_coupling_eV": 2.7, "valence_top_at": "near k = (0.44, 0.39, 0.5)", "conduction_bottom_at": "near k = (0.22, 0.42, 0.39)", "valence_spin_splitting_meV": 0, "valence_spin_splitting_coefficient_α_eV_Å": 0, "conduction_spin_splitting_meV": 0, "conduction_spin_splitting_coefficient_α_eV_Å": 0}, "structure": {"cell": {"a": 5.775, "b": 7.457, "c": 9.275, "alpha": 79.6, "beta": 74.41, "gamma": 83.49}, "sites": [["N", "2i", 0.1293, 0.0284, 0.176], ["H", "2i", 0.1049, 0.3572, 0.8821], ["H", "2i", 0.3265, 0.6206, 0.9692], ["H", "2i", 0.3916, 0.1273, 0.9876], ["H", "2i", 0.4544, 0.8339, 0.7276], ["Sn", "2i", 0.2219, 0.7202, 0.4354], ["C", "2i", 0.0426, 0.2691, 0.989], ["C", "2i", 0.1055, 0.9691, 0.741], ["C", "2i", 0.2026, 0.1437, 0.0443], ["C", "2i", 0.1976, 0.7202, 0.9283], ["C", "2i", 0.2693, 0.8379, 0.7943], ["O", "2i", 0.2978, 0.9097, 0.22], ["S", "2i", 0.194, 0.1244, 0.5785], ["Cl", "2i", 0.1833, 0.4606, 0.2947]], "relaxed_in": "r²SCAN+rVV10", "starting_structure": "a measured one from the Crystallography Open Database"}, "ground_state": {"method": "r²SCAN+rVV10", "program": "dft", "energy_above_hull_meV_per_atom": 376, "magnetic_order": "none"}, "notes_on_the_results": {"notes": ["Without the coupling, neither edge is a threefold level that lies clear of the other bands, so no split-off energy is given."]}, "run_times": {"this_property": ["r²SCAN single point, 2 runs (28 atoms): 7 s (32 k-points) and 19 s (112 k-points) on 16 vCPUs.", "r²SCAN single point with band energies, 3 runs (28 atoms, 32 k-points): from 9 s (bands at 52 k-points) to 17 s (bands at 118 k-points) on 16 vCPUs (AMD EPYC), summing to 36 s.", "r²SCAN+SOC single point with band energies (28 atoms, 32 k-points, with a search for the band edges over many further k-points): 40 s on 16 vCPUs (Intel Xeon).", "Together these used 27 vCPU-minutes."]}}